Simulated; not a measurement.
{"formula": "K2Sc2NpSe6", "space_group": "C2/m", "property": "magnetic ground state among collinear orders", "method": {"name": "r²SCAN+rVV10", "program": "dft", "known_error": "On compounds of Ce, Yb and the actinides in our tests, it told rightly whether a magnet has a net moment or is an antiferromagnet in 29 of 41, and gave moments to 30 of 43 that have no magnetic order."}, "notes": ["The moments are spins alone, and a site's is that within a sphere whose radius is about 0.4 of its atom's shortest bond.", "A label such as Se1 counts that element's sites, in the structure's order.", "The values with spin–orbit coupling rest on a further run, with no atom moved and the spins started along c. All the others leave it out. A small change in an actinide's spin doesn't show that the coupling matters little.", "A partly filled 5f shell has several states in r²SCAN, and a calculation can end in one that is up to 0.1 eV per atom above the lowest, with another gap and another ranking of the magnetic orders.", "The moments on neptunium are the spins alone, without the orbital moment, which opposes the spin and is usually as large or larger. The real moments on neptunium, and their order, may be quite different, or they may vanish.", "r²SCAN puts the filled 5f levels of neptunium too high and the empty ones too low, so the real gap may be much wider than r²SCAN's.", "With spin–orbit coupling a gap in r²SCAN+rVV10 is usually too narrow, so it needn't be nearer the real one than the gap without."], "caution": "Some of these results are doubtful; see the notes after them.", "structure": {"cell": {"a": 6.885, "b": 11.993, "c": 8.014, "beta": 106.52}, "sites": [["K", "4g", 0, 0.1649, 0], ["Sc", "4h", 0, 0.333, 0.5], ["Np", "2c", 0, 0, 0.5], ["Se", "4i", 0.279, 0, 0.3019], ["Se", "8j", 0.2367, 0.1711, 0.6978]], "relaxed_in": "r²SCAN+rVV10", "starting_structure": "a calculated one from the Alexandria database"}, "values": {"magnetic_order": "antiferromagnetic", "kind_of_order_is_decided_in_this_method": true, "net_moment_μB_per_formula_unit": 0.0, "site_moments_μB": {"Np": [3.04, -3.04], "Se1": [0.03, -0.03], "Se2": [0.03, -0.03]}, "with_spin_orbit": {"sizes_of_spin_moments_μB": {"Np": 2.87}}, "without_it_on_the_same_k_points": {"sizes_of_spin_moments_μB": {"Np": 3.04}}, "list_of_orders": [{"order": "the ground state's order (spins opposed in none of the Np–Np pairs at 6.88 Å, all at 6.91 Å and none at 8.01 Å)", "energy_meV_per_magnetic_atom": -1.8}, {"order": "spins opposed in all of the Np–Np pairs at 6.88 Å, half at 6.91 Å and all at 8.01 Å", "energy_meV_per_magnetic_atom": -1.8}, {"order": "spins opposed in none of the Np–Np pairs at 6.88 Å, all at 6.91 Å and all at 8.01 Å", "energy_meV_per_magnetic_atom": -1.7}, {"order": "spins opposed in all of the Np–Np pairs at 6.88 Å, half at 6.91 Å and none at 8.01 Å", "energy_meV_per_magnetic_atom": -1.7}, {"order": "parallel spins", "energy_meV_per_magnetic_atom": 0}]}, "ground_state": {"method": "r²SCAN+rVV10", "program": "dft", "energy_above_hull_meV_per_atom": 8}, "notes_on_the_results": {"notes": ["By their coarse meshes of k-points, the list's energies can be several meV off.", "Spins are parallel out to 6.88 Å, and opposed in all of the Np–Np pairs at 6.91 Å and in none at 8.01 Å. The spins form alternating (010) layers, 6.0 Å apart. With its spins parallel, the net moment is 3.00 μB per formula unit, which counts the spin outside the spheres too.", "This is the lowest state found from six collinear starts. The list's distances and energies, per Np, are from rougher runs with fewer k-points, on the structure relaxed from parallel spins. With the full k-points, and relaxed only where that promised a gain, this state lies 1.5 meV per Np below parallel spins. Relaxing this order promised next to no gain, so its structure is the one to which the parallel start relaxed. The list leaves out further states, from +0.1 up.", "The ground state's band edges weren't searched for again with spin–orbit coupling, so its gap with that may be too wide."]}}